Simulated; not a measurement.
{"formula": "Ti4NiAu", "space_group": "P4/mmm", "property": "plasma frequency and Fermi velocity", "method": {"name": "r²SCAN", "program": "The DFT code and BoltzTraP2 26.3.1", "known_error": "In our tests on 28 metals, its plasma frequencies missed the measured ones by 13% in the median and were mostly too high, most of all in the magnets Fe and FeSn, at 1.7 and 2.6 times the measured."}, "notes": ["BoltzTraP2 interpolated the bands from 702 irreducible k-points. The sums over the Fermi surface are at 300 K, without spin–orbit coupling. The plasma frequency is Drude's, unscreened. All electrons are taken to have one mean free path λ, which isn't calculated. Correlations that make electrons heavier are left out.", "These are the figures of the magnetic order that is given, and can change much with that order."], "caution": "The crystal's structure or ground state is in some doubt; see the notes after the results.", "values": {"plasma_frequency_eV": 3.14, "rms_fermi_velocity_1e5_m_per_s": 3.04, "resistivity_times_mean_free_path_1e-16_ohm_m2": 16.6, "lowest_plasma_frequency_eV": 2.96, "highest_plasma_frequency_eV": 3.23, "resistivity_times_mean_free_path_along_best_axis_1e-16_ohm_m2": 16.1, "resistivity_times_mean_free_path_along_worst_axis_1e-16_ohm_m2": 17.6}, "structure": {"cell": {"a": 2.99, "c": 10.559}, "sites": [["Ti", "2g", 0, 0, 0.3187], ["Ti", "2h", 0.5, 0.5, 0.1447], ["Ni", "1a", 0, 0, 0], ["Au", "1d", 0.5, 0.5, 0.5]], "relaxed_in": "r²SCAN", "starting_structure": "a calculated one from the Open Quantum Materials Database"}, "ground_state": {"method": "r²SCAN", "program": "dft", "energy_above_hull_meV_per_atom": 64, "magnetic_order": "antiferromagnetic", "kind_of_order_is_decided_in_this_method": false}, "notes_on_the_results": {"notes": ["The plasma frequency is 3.23 eV in the ab plane and 2.96 along c, with a root mean square of 3.14. On their own k-mesh, these sums have 0.64 states per eV and atom at the Fermi level.", "The resistivity times λ is 16.1 × 10⁻¹⁶ Ω m² in the ab plane and 17.6 along c, with a harmonic mean of 16.6.", "The remaining notes are on the crystal's structure and ground state.", "The magnetic order is undecided, since the lowest states are too close to rank with confidence. Only some starts reach its moments, and DFT often gives such a metal moments that the real one lacks, so this one's may not be real."]}, "run_times": {"this_property": ["r²SCAN single point with band energies, 8 runs (12 atoms, 486 k-points, spin-polarised): from 20 s (bands at 50 k-points) to 52 s (bands at 351 k-points) on 16 vCPUs (AMD EPYC), summing to 5.1 min.", "BoltzTraP2, band interpolation and Boltzmann transport, 4 runs (12 atoms): from 4 s (16 bands, 50 irreducible k-points) to 9 s (18 bands, 702 irreducible k-points) on 4 vCPUs (Intel Xeon), summing to 23 s.", "Together these used 83 vCPU-minutes."]}}